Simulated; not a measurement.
{"formula": "ScFe2GeC", "space_group": "Cmcm", "property": "orbital make-up of the electronic states", "method": {"name": "r²SCAN, with Löwdin's projections of the states", "program": "our DFT code", "known_error": "In our tests on 61 crystals, our DFT code and VASP agreed within 0.05 eV on a centre and 1 point on a share nine times in ten, but another choice of orbitals often changes a share by 10 to 60% of itself, and typically moves a centre by 0.1 eV, or by 0.3 for an early metal's d and 0.7 for a metal's p."}, "notes": ["Our DFT code projects the states on free atoms' orbitals, made orthogonal by Löwdin's method, and our own script averages over energy, so counts and shares are approximate.", "A shell's centre is the mean energy of the middle 80% of its filled states, over all its element's atoms, and its marks are the means around their 10% and 90% points. Its count includes its share of the bonds, so a formally empty shell has one too.", "Energies are from the Fermi level, and states are counted down to −12 eV, or −17 for Sc 3d, Ge 4s, Ge 4p and C 2p. A shell may have gaps between its marks, so its centre is a mean and needn't be a level. Weight in a distant band can pull a mark far out, and the centre too.", "Densities of states are of both spins, and are converged to about 5%, except beside narrow peaks and in dips. Those at the Fermi level are averaged over about 0.1 eV, so beside a steep edge they take in its tail.", "The rest of the states lies in shells that aren't named, such as most elements' outer s, or in no orbital, as between the atoms. Most metals' empty p shells aren't projected on, so their neighbours' counts and shares take in part of that weight.", "The d shell of Sc is wide enough to take in part of the neighbours' states, so its weight in the filled states and at the Fermi level can be too high.", "The remaining notes are on the crystal's structure and ground state.", "r²SCAN puts the magnetic metals Cr, Fe and Co too low in energy beside many of their compounds, so one that has been made can seem unstable, most of all where that element is among its competing phases.", "r²SCAN can give a metal moments that are too large, or that the real one lacks, and can choose the wrong order."], "structure": {"cell": {"a": 3.405, "b": 10.878, "c": 7.05}, "sites": [["Sc", "4c", 0, 0.4693, 0.25], ["Fe", "8f", 0, 0.1603, 0.0504], ["Ge", "4c", 0, 0.7413, 0.25], ["C", "4a", 0, 0, 0]], "relaxed_in": "r²SCAN", "starting_structure": "a calculated one from the Alexandria database"}, "values": {"filled_shells": {"Sc 3d": {"electrons_per_atom": 1.8, "centre_eV": -2.86, "lower_mark_eV": null, "upper_mark_eV": -0.7}, "Fe 3d": {"electrons_per_atom": 6.8, "centre_eV": -2.83, "lower_mark_eV": -5.0, "upper_mark_eV": -1.0}, "Ge 4s": {"electrons_per_atom": 1.4, "centre_eV": -9.86, "lower_mark_eV": -11.1, "upper_mark_eV": -6.1}, "Ge 4p": {"electrons_per_atom": 3.2, "centre_eV": -4.04, "lower_mark_eV": -6.0, "upper_mark_eV": -1.6}, "C 2p": {"electrons_per_atom": 3.4, "centre_eV": -3.99, "lower_mark_eV": -5.5, "upper_mark_eV": -1.5}}, "states_at_the_fermi_level_per_eV_per_atom": 0.32, "mean_states_per_eV_per_atom_in_ranges_from_the_fermi_level": {"−1.5 to 0 eV": 0.52, "−0.3 to 0 eV": 0.27, "0 to 0.3 eV": 0.38, "0 to 1.5 eV": 0.7}, "shares_at_the_fermi_level_percent": {"Fe 3d": 58, "Sc 3d": 19, "Ge 4p": 10, "C 2p": 8, "Ge 4s": 1, "the rest": 4}, "states_at_the_fermi_level_per_eV_per_atom_of_its_element": {"Sc 3d": 0.31, "Fe 3d": 0.46, "Ge 4s": 0.011, "Ge 4p": 0.16, "C 2p": 0.13}}, "ground_state": {"method": "r²SCAN", "program": "our DFT code", "energy_above_hull_meV_per_atom": 59, "magnetic_order": "antiferromagnetic"}, "notes_on_the_results": {"notes": ["Part of Sc 3d lies far down, among the s bands, which pull its lower mark down to −8.3 eV, so that isn't given as a value.", "Within 1.5 eV of the Fermi level the density of states, per eV and atom and averaged over about 0.1 eV, is highest (0.95) at the lower end of that range. Within 1.5 eV of the Fermi level it is lowest (0.26) at −0.15 eV."]}, "run_times": {"this_property": ["Our DFT code, r²SCAN single point with density of states (20 atoms, 200 k-points, 1,140-point k-mesh for the density of states, spin-polarised): 2.6 min on 16 vCPUs (AMD EPYC)."]}}